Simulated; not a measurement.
{"formula": "Ba2Au3Sn6", "space_group": "P-62m", "property": "electric field gradients and quadrupole couplings", "method": {"name": "r²SCAN", "program": "dft", "known_error": "These runs use's own PAW data, which differ from the ground state's."}, "notes": ["The gradients are for atoms at rest. Vzz is the tensor's principal value of largest size. A coupling is the size of eQVzz/h, for the isotope's tabulated quadrupole moment Q (Stone, IAEA, INDC(NDS)-0833, 2021). A site's number counts its element's sites in the structure's order.", "Spin–orbit coupling is left out, which can move the gradients at and beside Au and Sn. In our tests it moved some heavy elements' by next to nothing, and Bi's in Bi₂Se₃ by over half.", "The remaining notes are on the crystal's structure and ground state.", "r²SCAN puts grey tin, the reference for Sn, about 0.1 eV per atom too far below white tin, the metal (against the real difference in Mehl et al., arXiv:2010.07168). So a metal's formation energy can be about 0.1 eV too high for each Sn atom, as our fit to measured intermetallics also finds, with a wide scatter. That changes its energy above the hull only where elemental Sn is a competing phase."], "caution": "Some of these results are doubtful; see the notes after them.", "values": {"sites": {"Ba": {"Vzz_1e21_V_per_m2": -1.26, "asymmetry": 0.0, "isotope": "137Ba", "quadrupole_coupling_size_MHz": 7.19, "highest_NQR_line_MHz": 3.6}, "Au": {"Vzz_1e21_V_per_m2": -4.66, "asymmetry": 0.11, "Vzz_axis": "at right angles to c (towards a neighbouring Sn)", "isotope": "197Au", "quadrupole_coupling_size_MHz": 61.6, "highest_NQR_line_MHz": 30.9}, "Sn1": {"Vzz_1e21_V_per_m2": 4.01, "asymmetry": 0.29}, "Sn2": {"Vzz_1e21_V_per_m2": 7.68, "asymmetry": 0.11}}}, "structure": {"cell": {"a": 8.55, "c": 4.87}, "sites": [["Ba", "2c", "1/3", "2/3", 0], ["Au", "3g", 0.3537, 0, 0.5], ["Sn", "3f", 0.2022, 0, 0], ["Sn", "3g", 0.6748, 0, 0.5]], "relaxed_in": "r²SCAN", "starting_structure": "a calculated one from the Alexandria database"}, "ground_state": {"method": "r²SCAN", "program": "dft", "energy_above_hull_meV_per_atom": 74, "magnetic_order": "none"}, "notes_on_the_results": {"notes": ["At Au, a coarser mesh of k-points changes the gradient by 8%.", "Among the atoms of Au, Vzz lies along 3 different directions.", "By Löwdin's projections in the DFT code, Au's d orbitals hold 9.62 electrons, and dxy + dx²−y² − (dxz + dyz)/2 − dz² is −0.02, with z along the axis of Vzz. These counts move charge from anions to cations, so they compare only between sites with like neighbours, and to about 0.03 electron. A positive imbalance makes Vzz more positive, but uneven p orbitals, which aren't counted, often outweigh it.", "The gradient at Au is less sure than the known error says. Those of linear gold(I) were 11 to 38% too small, and those of square-planar gold(III) up to 1.9 mm/s off, most of all where the measured one is near zero.", "At Ba, Sn1 and Sn2, a coarser mesh of k-points may change the gradient by up to a quarter, or by 0.04 × 10²¹ V/m² where it is small."]}, "run_times": {"this_property": ["r²SCAN single point with electric field gradients (11 atoms, 832 k-points): 79 s on 4 vCPUs (Intel Xeon).", "r²SCAN single point with electric field gradients on a coarser k-mesh as a check (11 atoms, 360 k-points): 52 s on 4 vCPUs (Intel Xeon).", "r²SCAN single point (11 atoms, 360 k-points): 52 s on 4 vCPUs (Intel Xeon).", "Together these used 12 vCPU-minutes."]}}